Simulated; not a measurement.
{"formula": "NiGa2S4", "space_group": "P-3m1", "property": "phonon spectrum", "method": {"name": "harmonic phonons by finite displacements in r²SCAN+rVV10", "program": "The DFT code for the forces and phonopy 4.13 for the interpolation, with our own scripts for the force constants and sums", "known_error": "In our tests of r²SCAN on magnetic insulators, mostly with a U, the highest optical frequency at Γ, without any longitudinal shift, was typically 1% from the measured one and at worst 35% (17 crystals), and the entropy, which lacks the spins' part, up to 22% too low (4)."}, "notes": ["The force constants are from frozen waves at 8 distinct wavevectors, on a superlattice that is at least 7 Å across.", "In its magnetic state the force constants repeat in a cell 2 times the primitive one, in which modes are counted.", "The LO–TO splitting is from Born charges and ε∞ found by perturbation theory with PBEsol+U, on the crystal as relaxed in PBEsol+U, with a U of 6.2 eV on Ni, so the longitudinal modes and the highest frequency are less sure than the rest.", "The modes are counted in a larger cell than the crystal's primitive one, and each wave holds several of the crystal's own. So Γ, the zone's boundary and a wave that doubles the cell are here the larger cell's, and no frequency counts as the crystal's value at one of those.", "The sums over the modes are given whether or not the crystal survives to each temperature, and leave out anharmonicity, thermal expansion and the spins' part.", "An instability between the calculated wavevectors could be missed, as could a weak one to a uniform strain.", "The Debye temperature is that of a Debye spectrum with the same mean frequency, and can lie far from the usual one, which rests on the sound waves.", "The dispersion's lines are in the reciprocal axes of the conventional cell, and run from Γ up to the wave that doubles the cell in which modes are counted, so each point also has the modes that are folded onto it. A point with * is interpolated, which is least sure for the lowest branches, and can make a real mode imaginary. At ζ = 0 the longitudinal modes have their shift for that direction. On a superlattice under 10 Å across, a low mode with * can be off by half or more, as one was in our test of HfVGe. The moments make some equivalent directions unlike. Each line is only one of those, and its indices don't say which.", "Wavevectors q are in the reciprocal axes of the conventional cell.", "The remaining notes are on the crystal's structure and ground state.", "Without a U, the gap in r²SCAN+rVV10 of a compound with moments on an open d shell can be several times too narrow.", "r²SCAN+rVV10 can choose the wrong magnetic order, or give one to a crystal that really has none."], "caution": "Some of these results are doubtful; see the notes after them.", "values": {"has_imaginary_modes": false, "highest_frequency_cm-1": 459, "dispersion_in_the_larger_cell_cm-1": {"(ζ, 0, 0)": {"ζ = 0": [0, 0, 0, 46, 46, 62, 63, 99, 103, 107, 117, 122, 125, 148, 159, 162, 180, 206, 212, 212, 215, 269, 270, 277, 282, 284, 292, 293, 293, 299, 304, 304, 307, 307, 323, 338, 348, 350, 404, 411, 420, 459], "ζ = 1/4*": [59, 71, 77, 95, 103, 105, 111, 124, 132, 134, 138, 141, 152, 153, 159, 161, 170, 186, 218, 245, 249, 259, 269, 273, 279, 279, 293, 295, 297, 299, 303, 307, 315, 319, 336, 341, 344, 350, 400, 402, 418, 437], "ζ = 1/2": [99, 99, 103, 103, 107, 107, 122, 122, 123, 123, 148, 148, 159, 159, 162, 162, 212, 212, 217, 217, 275, 275, 279, 279, 283, 283, 300, 300, 303, 303, 305, 305, 307, 307, 347, 347, 350, 350, 403, 403, 418, 418]}, "(ζ, ζ, 0)": {"ζ = 0": [0, 0, 0, 46, 46, 62, 63, 99, 103, 107, 117, 122, 125, 148, 159, 162, 180, 206, 212, 212, 215, 265, 270, 279, 284, 284, 292, 292, 293, 299, 304, 304, 307, 307, 323, 339, 348, 350, 404, 411, 420, 459], "ζ = 1/3*": [73, 90, 100, 107, 110, 119, 120, 132, 133, 136, 137, 145, 157, 160, 166, 166, 180, 180, 237, 238, 252, 266, 274, 275, 275, 277, 294, 297, 298, 300, 304, 306, 326, 326, 337, 340, 341, 352, 400, 406, 407, 432], "ζ = 1/2": [99, 99, 103, 103, 107, 107, 122, 122, 123, 123, 148, 148, 159, 159, 162, 162, 212, 212, 217, 217, 275, 275, 279, 279, 283, 283, 300, 300, 303, 303, 305, 305, 307, 307, 347, 347, 350, 350, 403, 403, 418, 418]}, "(0, 0, ζ)": {"ζ = 0": [0, 0, 0, 46, 46, 62, 63, 99, 103, 107, 117, 122, 125, 148, 159, 162, 181, 206, 212, 212, 215, 264, 270, 272, 282, 284, 291, 292, 293, 293, 299, 304, 304, 307, 309, 323, 348, 350, 404, 420, 430, 459], "ζ = 1/4*": [12, 12, 24, 43, 43, 63, 64, 99, 103, 107, 117, 120, 121, 148, 159, 162, 182, 206, 212, 212, 215, 264, 269, 273, 282, 284, 291, 292, 292, 294, 300, 303, 303, 308, 311, 322, 347, 350, 404, 420, 431, 459], "ζ = 1/2": [19, 19, 35, 40, 40, 63, 64, 100, 102, 108, 116, 117, 119, 148, 159, 163, 183, 206, 212, 212, 216, 264, 269, 273, 282, 284, 290, 291, 293, 295, 301, 302, 303, 308, 314, 320, 346, 351, 404, 420, 432, 458]}}, "density_of_states": {"bin_width_cm-1": 25, "percent_of_modes": [0, 1, 3, 6, 12, 9, 9, 3, 4, 3, 7, 14, 12, 7, 2, 1, 6, 2, 0]}, "mean_frequency_cm-1": 233, "mean_frequency_by_element_cm-1": {"Ni": 171, "Ga": 184, "S": 272}, "debye_temperature_of_the_mean_frequency_K": 446, "widest_gap_cm-1": 42, "branch_groups": [{"branches": 38, "range_cm-1": [0, 355], "kinetic_energy_percent": {"S": 55, "Ga": 29, "Ni": 16}}, {"branches": 4, "range_cm-1": [397, 459], "kinetic_energy_percent": {"S": 76, "Ga": 24}}], "zero_point_energy_meV_per_atom": 43.3, "vibrational_free_energy_meV_per_atom": {"50 K": 43, "100 K": 41, "200 K": 27, "298 K": 4, "600 K": -108, "1000 K": -315}, "vibrational_entropy_J_per_K_mol_atoms": {"50 K": 2.1, "100 K": 7.5, "200 K": 18.4, "298 K": 26.8, "600 K": 43.1, "1000 K": 55.6}, "isochoric_heat_capacity_J_per_K_mol_atoms": {"50 K": 4.5, "100 K": 11.7, "200 K": 19.4, "298 K": 22.1, "600 K": 24.2, "1000 K": 24.7}, "isochoric_specific_heat_at_298_K_J_per_g_K": 0.475, "mean_on_site_force_constant_N_per_m": {"Ni": 116, "Ga": 186, "S": 157}, "rms_displacement_along_one_axis_at_298_K_Å": {"Ni": 0.094, "Ga": 0.096, "S": 0.093}, "rms_displacement_along_one_axis_at_0_K_Å": {"Ni": 0.045, "Ga": 0.043, "S": 0.049}, "rms_displacement_by_axis_at_298_K_Å": {"Ni": {"c": 0.105, "perpendicular to c": 0.088}, "Ga": {"c": 0.1, "perpendicular to c": 0.094}, "S": {"c": 0.1, "perpendicular to c": 0.09}}}, "structure": {"cell": {"a": 3.612, "c": 12.022}, "sites": [["Ni", "1a", 0, 0, 0], ["Ga", "2d", "1/3", "2/3", 0.2818], ["S", "2d", "1/3", "2/3", 0.0991], ["S", "2d", "1/3", "2/3", 0.6327]], "relaxed_in": "r²SCAN+rVV10", "starting_structure": "a calculated one from the Materials Project"}, "ground_state": {"method": "r²SCAN+rVV10", "program": "dft", "energy_above_hull_meV_per_atom": 0, "magnetic_order": "antiferromagnetic"}, "notes_on_the_results": {"notes": ["At Γ the optical modes are at 46, 46, 62, 63, 99, 103, 107, 117, 122, 125, 148, 159, 162, 180, 206, 212, 212, 215, 264, 270, 272, 282, 284, 291, 292, 293, 293, 299, 304, 304, 307, 307, 323, 348, 350, 404, 411, 420 and 459 cm⁻¹. That is without the field of a longitudinal wave, which raises no mode above the highest.", "On the zone's boundary, where a wave doubles the cell, the lowest mode at each point is 19 cm⁻¹ at q = (0, 0, 1/2), 67 cm⁻¹ at q = (1/4, 0, 0), 67 cm⁻¹ at q = (0, 1/4, 1/2), 99 cm⁻¹ at q = (1/2, 0, 0), 100 cm⁻¹ at q = (1/2, 0, 1/2), 105 cm⁻¹ at q = (1/4, 1/4, 1/2) and 107 cm⁻¹ at q = (1/4, 1/4, 0). The softest has 40% of its kinetic energy on S, 39% on Ga and 22% on Ni, and moves the atoms mostly perpendicular to c.", "The displacements are rough, since they rest on long waves that slide layers, chains or molecules past one another.", "The forces are those of its calculated antiferromagnetic order at 0 K.", "The remaining notes are on the crystal's structure and ground state.", "Learned potentials relaxed some other structures of this formula and put them higher, and DFT didn't calculate them, so one may still be lower.", "In rougher runs, whose k-points may differ, another magnetic order has nearly the lowest one's energy, and a gap in r²SCAN+rVV10 that is about 0.4 eV wider.", "In its magnetic order, a distortion shifts atoms by up to 0.02 Å, which is averaged out in the structure that is given."]}, "run_times": {"this_property": ["r²SCAN+rVV10 single point, 117 runs (spin-polarised): from 25 s (28 atoms, 48 k-points) to 1.9 min (56 atoms, 24 k-points) on 16 vCPUs (AMD EPYC), summing to 2.0 h.", "PBEsol+U single point (28 atoms, 16 k-points, spin-polarised): 33 s on 4 vCPUs (AMD EPYC).", "PBEsol+U relaxation, 2 runs (28 atoms, spin-polarised): 26 s (84 k-points, 2 steps) and 27 s (16 k-points, 8 steps) on 16 vCPUs (AMD EPYC).", "PBEsol+U single point with band energies, 2 runs (28 atoms, 84 k-points, spin-polarised): 43 s (bands at 65 k-points) and 43 s (bands at 37 k-points) on 16 vCPUs (AMD EPYC).", "PBEsol+U DFPT permittivity and Born charges with their ground state (28 atoms, 40 k-points, 576-point k-mesh for the field's response in a reduced basis, spin-polarised): 23 min on 32 vCPUs (Intel Xeon).", "phonopy, phonon spectrum and thermal properties from given force constants (14 atoms): 8 s on 4 vCPUs (Intel Xeon).", "phonopy, phonon density of states from given force constants (14 atoms): 3 s on 4 vCPUs (Intel Xeon).", "phonopy, phonon dispersion from given force constants (14 atoms): 2 s on 4 vCPUs (Intel Xeon).", "Together these used 45 vCPU-hours."]}}